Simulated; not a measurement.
{"formula": "SmTl", "space_group": "P4/mmm", "property": "orbital make-up of the electronic states", "method": {"name": "r²SCAN, with Löwdin's projections of the states", "program": "our DFT code", "known_error": "In our tests on 61 crystals, our DFT code and VASP agreed within 0.05 eV on a centre and 1 point on a share nine times in ten, but another choice of orbitals often changes a share by 10 to 60% of itself, and typically moves a centre by 0.1 eV, or by 0.3 for an early metal's d and 0.7 for a metal's p."}, "notes": ["Our DFT code projects the states on free atoms' orbitals, made orthogonal by Löwdin's method, and our own script averages over energy, so counts and shares are approximate.", "A shell's centre is the mean energy of the middle 80% of its filled states, over all its element's atoms, and its marks are the means around their 10% and 90% points. Its count includes its share of the bonds, so a formally empty shell has one too.", "Energies are from the Fermi level, and states are counted down to −17 eV. A shell may have gaps between its marks, so its centre is a mean and needn't be a level. Weight in a distant band can pull a mark far out, and the centre too.", "Densities of states are of both spins, and are converged to about 5%, except beside narrow peaks and in dips. Those at the Fermi level are averaged over about 0.1 eV, so beside a steep edge they take in its tail.", "The rest of the states lies in shells that aren't named, such as most elements' outer s, or in no orbital, as between the atoms. Most metals' empty p shells aren't projected on, so their neighbours' counts and shares take in part of that weight.", "The d shell of Sm is wide enough to take in part of the neighbours' states, so its weight in the filled states and at the Fermi level can be too high.", "These states are calculated without spin–orbit coupling, which would split Tl 6p.", "The remaining notes are on the crystal's structure and ground state.", "Sm is calculated as trivalent, with its 4f electrons held in the core, so their moment and levels are left out. Its PAW file is pslibrary's, regenerated with an added f projector that was set by agreement with VASP.", "The ground state's values with spin–orbit coupling are our DFT code's without it, plus the changes that VASP finds in r²SCAN, since our DFT code can't add it with our PAW files that hold 4f electrons in the core."], "caution": "The crystal's structure or ground state is in some doubt; see the notes after the results.", "values": {"filled_shells": {"Sm 5d": {"electrons_per_atom": 2.1, "centre_eV": -1.86, "lower_mark_eV": -6.8, "upper_mark_eV": -0.3}, "Tl 6s": {"electrons_per_atom": 1.3, "centre_eV": -6.83, "lower_mark_eV": -8.1, "upper_mark_eV": -4.4}, "Tl 6p": {"electrons_per_atom": 2.1, "centre_eV": -1.8, "lower_mark_eV": -5.2, "upper_mark_eV": -0.6}}, "states_at_the_fermi_level_per_eV_per_atom": 0.58, "mean_states_per_eV_per_atom_in_ranges_from_the_fermi_level": {"−1.5 to 0 eV": 0.69, "−0.3 to 0 eV": 0.46, "0 to 0.3 eV": 0.83, "0 to 1.5 eV": 0.71}, "shares_at_the_fermi_level_percent": {"Sm 5d": 71, "Tl 6p": 22, "Tl 6s": 3, "the rest": 4}, "states_at_the_fermi_level_per_eV_per_atom_of_its_element": {"Sm 5d": 0.82, "Tl 6s": 0.038, "Tl 6p": 0.25}}, "structure": {"cell": {"a": 3.592, "c": 4.356}, "sites": [["Sm", "1a", 0, 0, 0], ["Tl", "1d", 0.5, 0.5, 0.5]], "relaxed_in": "r²SCAN", "starting_structure": "a measured one from the Crystallography Open Database"}, "ground_state": {"method": "r²SCAN", "program": "our DFT code", "energy_above_hull_meV_per_atom": 0, "magnetic_order_without_4f_moments": "antiferromagnetic", "kind_of_order_is_decided_in_this_method": false}, "notes_on_the_results": {"notes": ["Within 1.5 eV of the Fermi level the density of states, per eV and atom and averaged over about 0.1 eV, is highest (0.96) at −0.80 eV. It stays above half of that from −2.48 to −0.23 eV, which reaches beyond those 1.5 eV. Within 1.5 eV of the Fermi level it is lowest (0.44) at −0.15 eV.", "The remaining notes are on the crystal's structure and ground state.", "The magnetic order is undecided, since the lowest states are too close to rank with confidence. DFT often gives a metal weak moments, outside its 4f shells, that the real one lacks, so this one's may not be real."]}, "run_times": {"this_property": ["Our DFT code, r²SCAN single point with density of states (4 atoms, 400 k-points, 2,592-point k-mesh for the density of states, spin-polarised): 42 s on 4 vCPUs (AMD EPYC).", "Our DFT code, r²SCAN single point with density of states, 2 runs (4 atoms, 1,350 k-points, 2,592-point k-mesh for the density of states, spin-polarised): 12 to 26 s each on 16 vCPUs (AMD EPYC).", "Together these used 13 vCPU-minutes."]}}